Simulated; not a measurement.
{"formula": "InSiP3", "space_group": "Pnma", "property": "refractive index and optical absorption", "method": {"name": "r²SCAN by independent particles, moved to HSE06's gap, without excitons, local fields, phonons or spin–orbit coupling", "program": "dft", "known_error": "In our tests on 54 crystals with direct gaps over 1.2 eV, it missed the refractive index measured below the gap by 3% on average, while Abbe numbers were about a quarter too high, and absorption near the edge was often only half the measured."}, "notes": ["Local fields, which are strong in a molecule or a molecular ion, would lower the index most along its bonds, and can halve the birefringence.", "Coordinates of k are in the reciprocal axes of the conventional cell."], "caution": "Some of these results are doubtful; see the notes after them.", "structure": {"cell": {"a": 6.124, "b": 10.182, "c": 6.58}, "sites": [["In", "4a", 0, 0, 0], ["Si", "4c", 0.0005, 0.25, 0.4199], ["P", "4c", 0.1296, 0.25, 0.1011], ["P", "8d", 0.0968, 0.0665, 0.5927]], "relaxed_in": "r²SCAN", "starting_structure": "a calculated one from the Alexandria database"}, "values": {"refractive_index_at_long_wavelengths": 3.56, "electronic_permittivity": 12.7, "refractive_index_at_589_nm": 4.32, "refractive_index_at_589_nm_by_polarisation": {"along a": 4.48, "along b": 4.12, "along c": 4.37}, "birefringence_at_long_wavelengths": 0.194, "birefringence_at_589_nm": 0.367, "abbe_number": null, "onset_of_direct_absorption_at_1_per_μm_eV": 1.52, "onset_above_band_gap_eV": 1.02, "onset_of_direct_absorption_at_10_per_μm_eV": 2.11, "direct_absorption_at_589_nm_per_μm": 9.9, "efficiency_of_an_ideal_solar_cell_0.5_μm_thick_by_direct_absorption_percent": 7.4}, "ground_state": {"method": "r²SCAN", "program": "dft", "energy_above_hull_meV_per_atom": 19, "magnetic_order": "none"}, "notes_on_the_results": {"notes": ["Every transition is moved up by 0.30 eV, which makes the least direct gap 0.95 eV, as in HSE06. The band gap in HSE06 is 0.50 eV, and without phonons nothing is absorbed between the two.", "The transition across r²SCAN's least direct gap, at a point near k = (0.15, 0, 0.11), is weak: its Kane energy 2|p|²/m is 0.06 eV, as a mean over polarisations (0.00 along a, 0.18 along b and 0.00 along c). The first transition at that point whose mean Kane energy is 1 eV or more lies 1.80 eV higher.", "Direct absorption that is under 1 per μm, but can still matter in a thick piece, begins at the least direct gap of 0.95 eV.", "Some polarisation reaches 1 per μm at 1.47 eV, and at 1.63 eV all of them do, a spread of 0.16 eV. By axis, it is first reached at 1.47 eV along a, 1.61 eV along b and 1.63 eV along c.", "Up to 8 eV, the mean ε₂, smoothed, has a peak of 18 at 4.7 eV.", "Light of 589 nm lies above the direct gap, so the index there is the real part of a complex one, which we haven't tested and which can change fast with the wavelength. The mean index rises by 0.3439 from 656 to 486 nm, for an Abbe number of 9.7, which doesn't count, since the crystal absorbs at or near those wavelengths.", "Sunlight (AM1.5G) offers 66.7 mA/cm² above the band gap of 0.50 eV, of which a film 500 nm thick on a mirror, with no reflection at its front, absorbs 34.9 by direct transitions. With only the radiative loss of a perfect absorber with that gap, a film's efficiency would be 7.4%. With so indirect a gap a real film also absorbs with a phonon's help, as silicon does, and could be far more efficient.", "The onsets share the error of HSE06's gap. In our tests on 27 semiconductors to which it gave under 1 eV, HSE06 missed the measured gap by 0.2 eV on average.", "The remaining notes are on the crystal's structure and ground state.", "In r²SCAN, a gap as narrow as this crystal's is often half the real one, or less."]}, "run_times": {"this_property": ["HSE06 single point with band energies, 3 runs (20 atoms, 54 k-points): from 29 s (bands at 5 k-points) to 43 s (bands at 13 k-points) on 32 vCPUs (AMD EPYC), summing to 1.9 min.", "r²SCAN single point with independent-particle optics, 2 runs (20 atoms, 90 k-points): 34 s (1 k-point for the optics, 29 empty bands) and 12 min (79 empty bands) on 4 vCPUs (AMD EPYC).", "Together these used 1.8 vCPU-hours."]}}